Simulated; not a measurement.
{"formula": "Ag5SnSe6", "space_group": "C2/m", "property": "optical response and colour of a metal", "method": {"name": "r²SCAN", "program": "dft", "known_error": "In our tests on 21 metals, its reflectance near 633 nm missed the measured one by 4 percentage points in the median, but by 19 to 28 in copper, TiN and AuAl₂, and in an earlier test by 38 in VN."}, "notes": ["The spectrum is that of independent particles, without local fields or spin–orbit coupling. The free electrons' damping isn't calculated, but taken as 0.1 eV. The transitions between bands are smeared by 0.1 eV, and their lifetimes, which would smooth peaks and dips, are left out.", "A reflectance is a flat surface's at normal incidence, and the colour is that of its mirror reflection in daylight. They and ε are means over polarisations. The film is free-standing and has that mean ε, and the sunlight is AM1.5G. The sphere is far smaller than the wavelength, and a value for a range is a mean over photon energy. The dip is the lowest clear local minimum from 390 to 750 nm, and its place is only rough.", "r²SCAN puts the filled d bands of Ag too high, so any transitions from them begin too low, in a true metal by some tenths of an eV.", "The lowest plasmon is taken as the first energy at which ε₁ rises through zero with an ε₂ under 2, or under 5 if that zero is sharp. The strongest peak of energy loss can lie far higher. Over 8 eV ε₁ often grazes zero, so the plasmon can be many eV wide, and another zero could have counted. Its energy hasn't been tested against measurement."], "structure": {"cell": {"a": 6.942, "b": 11.684, "c": 6.893, "beta": 110.87}, "sites": [["Ag", "2a", 0, 0, 0], ["Ag", "4g", 0, 0.347, 0], ["Ag", "4h", 0, 0.1736, 0.5], ["Sn", "2d", 0, 0.5, 0.5], ["Se", "4i", 0.2254, 0, 0.7127], ["Se", "8j", 0.2191, 0.3372, 0.7621]], "relaxed_in": "r²SCAN", "starting_structure": "a calculated one from the Alexandria database"}, "values": {"unscreened_plasma_energy_of_free_electrons_eV": 2.62, "least_unscreened_plasma_energy_over_polarisations_eV": 2.36, "polarisation_of_plasmon_and_onset": "in the direction in which the crystal conducts best", "lowest_plasmon_eV": 15.49, "interband_onset_eV": null, "reflectance_percent": {"450 nm": 24, "550 nm": 26, "633 nm": 41, "650 nm": 45}, "permittivity_at_633_nm": {"ε1": -0.56, "ε2": 4.8}, "dip_in_reflectance": {"wavelength_nm": 470, "reflectance_percent": 23}, "interband_ε2": {"0.5 eV": 72, "0.75 eV": 45, "1 eV": 26, "1.25 eV": 15, "1.5 eV": 11, "2 eV": 4.8, "3 eV": 5.6, "5 eV": 11}, "plasmonic_quality_−ε1/ε2_at_633_nm": 0.12, "colour_CIELAB": {"L*": 60, "a*": 12, "b*": 8, "C*": 14}, "sunlight_absorbed_by_an_opaque_piece_percent": 51, "daylight_through_a_10_nm_film_percent": 61, "width_of_hyperbolic_range_eV": 0.0, "absorption_of_a_small_sphere_in_water_um2_per_um3": {"400 to 700 nm": 22, "700 to 1350 nm": 9.4}, "mean_interband_ε2_from_800_to_2500_nm": 30}, "ground_state": {"method": "r²SCAN", "program": "dft", "energy_above_hull_meV_per_atom": 24, "magnetic_order": "none"}, "notes_on_the_results": {"notes": ["The free electrons' plasma energy is 2.62 eV (2.9 along b, 2.6 nearly perpendicular to the bc plane and 2.4 at 5° from c). The plasmon is given for light polarised in the direction in which the crystal conducts best. That polarisation's ε₁ first rises through zero at 0.24 eV, but with an ε₂ of 165 that is too damped to count as a plasmon. The lowest zero that is sharp, or has little loss, is the plasmon at 15.49 eV.", "Up to 8 eV, the mean ε₂ of the transitions between bands has a local peak of 13 at 4.6 eV. For light polarised in the direction in which the crystal conducts best, the ε₂ of the transitions between bands is already over 1 at 0.3 eV, the lowest energy that is looked at, so no onset is given. A clear window, in which it stays under 1 just above the plasmon, is looked for only where the plasmon lies under 5 eV.", "At 633 nm, by axis, ε is −3.6 + 5.2i at 52° from a, −2.4 + 3.6i along b and 4.3 + 5.7i at 31° from c. Depending on the polarisation, the reflectance runs from 26 to 51%, a contrast of 25 points.", "Between 0.5 and 5 eV, a small sphere of it in water absorbs with its most prominent peak at 1.95 eV, where its cross-section for each volume is 35 μm² per μm³ and ε is −2.6 + 3.7i for the polarisation that absorbs most. By 5 eV that cross-section has risen further, to 48. The sphere's plasmon needs ε₁ near −3.5 and a small ε₂.", "From 1.66 eV to 2.29 eV, ε₁ is negative for one polarisation and positive for another, and that is the widest of several such stretches. But to count as hyperbolic it has to be larger in size than ε₂ in both, and no such range is 0.05 eV wide. Within that stretch it comes nearest at 1.94 eV, where ε is −2.8 + 3.7i along b and 4.1 + 5.6i at 32° from c."]}, "run_times": {"this_property": ["r²SCAN single point with independent-particle optics (12 atoms, 252 k-points, 126-point k-mesh for the optics, 178 bands, k·p interpolation between the k-points): 59 s on 16 vCPUs (Intel Xeon)."]}}